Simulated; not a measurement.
{"formula": "Y5ScSe6", "space_group": "C2/m", "property": "orbital make-up of the electronic states", "method": {"name": "r²SCAN, with Löwdin's projections of the states", "program": "our DFT code", "known_error": "In our tests on 61 crystals, our DFT code and VASP agreed within 0.05 eV on a centre and 1 point on a share nine times in ten, but another choice of orbitals often changes a share by 10 to 60% of itself, and typically moves a centre by 0.1 eV, or by 0.3 for an early metal's d and 0.7 for a metal's p."}, "notes": ["Our DFT code projects the states on free atoms' orbitals, made orthogonal by Löwdin's method, and our own script averages over energy, so counts and shares are approximate.", "A shell's centre is the mean energy of the middle 80% of its filled states, over all its element's atoms, and its marks are the means around their 10% and 90% points. Its count includes its share of the bonds, so a formally empty shell has one too.", "Energies are from the Fermi level, and states are counted down to −17 eV. A shell may have gaps between its marks, so its centre is a mean and needn't be a level. Weight in a distant band can pull a mark far out, and the centre too.", "Densities of states are of both spins, and are converged to about 5%, except beside narrow peaks and in dips. Those at the Fermi level are averaged over about 0.1 eV, so beside a steep edge they take in its tail.", "The rest of the states lies in shells that aren't named, such as most elements' outer s, or in no orbital, as between the atoms. Most metals' empty p shells aren't projected on, so their neighbours' counts and shares take in part of that weight.", "The d shells of Y and Sc are wide enough to take in part of the neighbours' states, so their weight in the filled states and at the Fermi level can be too high.", "These states are calculated without spin–orbit coupling, which would split Se 4p."], "structure": {"cell": {"a": 6.986, "b": 12.141, "c": 7.005, "beta": 109.59}, "sites": [["Y", "2a", 0, 0, 0], ["Y", "4g", 0, 0.3284, 0], ["Y", "4h", 0, 0.1666, 0.5], ["Sc", "2d", 0, 0.5, 0.5], ["Se", "4i", 0.2584, 0, 0.7478], ["Se", "8j", 0.2431, 0.338, 0.7433]], "relaxed_in": "r²SCAN", "starting_structure": "a calculated one from the Alexandria database"}, "values": {"filled_shells": {"Y 4d": {"electrons_per_atom": 2.2, "centre_eV": null, "lower_mark_eV": null, "upper_mark_eV": -0.3}, "Sc 3d": {"electrons_per_atom": 1.9, "centre_eV": -2.98, "lower_mark_eV": null, "upper_mark_eV": -0.2}, "Se 4p": {"electrons_per_atom": 4.6, "centre_eV": -5.31, "lower_mark_eV": -6.5, "upper_mark_eV": -4.3}}, "states_at_the_fermi_level_per_eV_per_atom": 0.52, "mean_states_per_eV_per_atom_in_ranges_from_the_fermi_level": {"−1.5 to 0 eV": 0.3, "−0.3 to 0 eV": 0.47, "0 to 0.3 eV": 0.59, "0 to 1.5 eV": 0.85}, "shares_at_the_fermi_level_percent": {"Y 4d": 64, "Sc 3d": 21, "Se 4p": 7, "the rest": 8}, "states_at_the_fermi_level_per_eV_per_atom_of_its_element": {"Y 4d": 0.8, "Sc 3d": 1.28, "Se 4p": 0.077}}, "ground_state": {"method": "r²SCAN", "program": "our DFT code", "energy_above_hull_meV_per_atom": 13, "magnetic_order": "none"}, "notes_on_the_results": {"notes": ["Part of Y 4d lies far down, among the s bands, which pull its lower mark down to −11.1 eV, and can pull its centre too, which comes out at −3.86 eV, so neither is given as a value.", "Part of Sc 3d lies far down, among the s bands, which pull its lower mark down to −8.2 eV, so that isn't given as a value.", "Within 1.5 eV of the Fermi level the density of states, per eV and atom and averaged over about 0.1 eV, is highest (1.24) at the upper end of that range. Within 1.5 eV of the Fermi level it is lowest (0.13) at the lower end of that range."]}, "run_times": {"this_property": ["Our DFT code, r²SCAN single point with density of states (12 atoms, 6×6×6 k-mesh, 1,440-point k-mesh for the density of states): 68 s on 16 vCPUs (AMD EPYC)."]}}